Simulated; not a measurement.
{"formula": "Mg2Ag3Ga2", "space_group": "C2/m", "property": "Bader charges", "method": {"name": "r²SCAN, with Bader's analysis of the density", "program": "our DFT code", "known_error": "In our tests on over 100 crystals, our DFT code's and VASP's mean charges of an element differed by 0.01 e in the median, and by about 0.3 e at most, in perchlorates, where our DFT code's match a calculation with all the electrons."}, "notes": ["Sites are numbered by element in the order of the structure's list, and are given only where an element's atoms differ by 0.05 e or more.", "A Bader charge is not an oxidation state: in a salt it's usually smaller, and in an alloy it also counts how the atoms share the space.", "Our own script averages the atoms' charges, and gives any maximum of the density on a bond between two like atoms of a non-metal or metalloid to those atoms.", "Electrons between the atoms, as in an electride, count as an atom's unless the density has a maximum there."], "values": {"mean_charges_e": {"Mg": 1.54, "Ag": -0.45, "Ga": -0.87}, "charges_of_unlike_sites_e": {"Ag1": -0.35, "Ag2": -0.5}, "mean_basin_volumes_Å3": {"Mg": 7.3, "Ag": 21.8, "Ga": 25.2}}, "structure": {"cell": {"a": 9.823, "b": 4.447, "c": 6.294, "beta": 108.5}, "sites": [["Mg", "4i", 0.382, 0, 0.6237], ["Ag", "2a", 0, 0, 0], ["Ag", "4i", 0.3371, 0, 0.0833], ["Ga", "4i", 0.1114, 0, 0.67]], "relaxed_in": "r²SCAN", "starting_structure": "a calculated one from the Alexandria database"}, "ground_state": {"method": "r²SCAN", "program": "our DFT code", "energy_above_hull_meV_per_atom": 37, "magnetic_order": "none"}, "run_times": {"this_property": ["Our DFT code, r²SCAN single point with Bader charges (7 atoms, 784 k-points): 9 s on 16 vCPUs (AMD EPYC)."]}}